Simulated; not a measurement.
{"formula": "LiNd2HO3", "space_group": "Immm", "property": "refractive index and optical absorption", "method": {"name": "r²SCAN by independent particles, moved to HSE06's gap, without excitons, local fields, phonons or spin–orbit coupling", "program": "our DFT code"}, "notes": ["The 4f electrons of Nd are held in the core, so every transition from or to them is missing, and the real crystal can absorb light below these onsets.", "The onsets share the error of HSE06's gap. In our tests on six semiconductors with 4f electrons in the core, HSE06's gap was narrower than the measured one, mostly an edge of absorption, by 0.35 eV on average and by up to 0.6.", "Coordinates of k are in the reciprocal axes of the conventional cell.", "The remaining notes are on the crystal's structure and ground state.", "Nd is calculated as trivalent, with its 4f electrons held in the core, so their moment and levels are left out. Its PAW file is pslibrary's, regenerated with an added f projector that was set by agreement with VASP.", "The gap in r²SCAN is usually too narrow, but the 4f levels that are left out, above all Pr's and Tb's, can really lie inside a wide gap, and make the real one narrower still."], "structure": {"cell": {"a": 3.488, "b": 3.685, "c": 12.669}, "sites": [["Li", "2a", 0, 0, 0], ["Nd", "4i", 0, 0, 0.3642], ["O", "2d", 0.5, 0, 0.5], ["O", "4i", 0, 0, 0.176], ["H", "2b", 0, 0.5, 0.5]], "relaxed_in": "r²SCAN", "starting_structure": "a calculated one from the Materials Project"}, "values": {"refractive_index_at_long_wavelengths": 2.15, "electronic_permittivity": 4.61, "refractive_index_at_589_nm": 2.2, "refractive_index_at_589_nm_by_polarisation": {"along a": 2.18, "along b": 2.15, "along c": 2.27}, "birefringence_at_long_wavelengths": 0.111, "birefringence_at_589_nm": 0.123, "abbe_number": 30, "onset_of_direct_absorption_at_1_per_μm_eV": 4.16, "onset_above_band_gap_eV": 1.09, "onset_of_direct_absorption_at_10_per_μm_eV": 5.02, "direct_absorption_at_589_nm_per_μm": 0, "efficiency_of_an_ideal_solar_cell_0.5_μm_thick_by_direct_absorption_percent": 0.0}, "ground_state": {"method": "r²SCAN", "program": "our DFT code", "energy_above_hull_meV_per_atom": 0, "magnetic_order_without_4f_moments": "none"}, "notes_on_the_results": {"notes": ["Every transition is moved up by 0.79 eV, which makes the least direct gap 4.15 eV, as in HSE06. The band gap in HSE06 is 3.07 eV, and without phonons nothing is absorbed between the two.", "The transition across r²SCAN's least direct gap, at a point near k = (0, 0, 0.72), is allowed: its Kane energy 2|p|²/m is 1.20 eV, as a mean over polarisations (0.00 along a, 0.00 along b and 3.6 along c).", "Some polarisation reaches 1 per μm at 4.15 eV, and at 4.65 eV all of them do, a spread of 0.50 eV. By axis, it is first reached at 4.62 eV along a, 4.65 eV along b and 4.15 eV along c.", "Up to 11 eV, the mean ε₂, smoothed, has peaks of 5.9 at 7.1 eV, 8.7 at 8.8 eV and 8.3 at 9.4 eV.", "Sunlight (AM1.5G) offers 1.5 mA/cm² above the band gap of 3.07 eV, of which a film 500 nm thick on a mirror, with no reflection at its front, absorbs 0.0 by direct transitions. With only the radiative loss of a perfect absorber with that gap, a film's efficiency would be 0.0%. With so indirect a gap a real film also absorbs with a phonon's help, as silicon does, and could be far more efficient."], "on_the_method": {"known_error": "We have no test with 4f electrons held in the core, and in our tests on 54 other crystals with direct gaps over 1.2 eV, it missed the refractive index measured below the gap by 3% on average."}}, "run_times": {"this_property": ["Our DFT code, HSE06 single point with band energies (7 atoms, 144 k-points, bands at 4 k-points): 48 s on 16 vCPUs (AMD EPYC).", "Our DFT code, r²SCAN single point with independent-particle optics, 2 runs (7 atoms, 240 k-points): 7 s (1 k-point for the optics, 22 empty bands) and 85 s (30 empty bands) on 4 vCPUs (AMD EPYC).", "Together these used 19 vCPU-minutes."]}}